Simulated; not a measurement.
{"material": "amorphous Al₇₉Zr₂₁ oxide", "nominal_atomic_percent": {"Al": 30.33, "O": 61.61, "Zr": 8.06}, "how_its_cells_were_made": "The learned potential PET-MAD-S 1.6 cooled 6 melts of about 99 atoms (starting temperature 3500 to 4100 K) at 76 to 90 K/ps, with its pressure corrected to DFT's, to 45% of their starting temperature, and then to 300 K in a few ps. VASP, in r²SCAN+rVV10 without spin, then relaxed each glass's atoms and volume at 0 K. Springs kept the hot anions from pairing. So fast a quench leaves more disorder than a real glass has, and the composition may really crystallise or unmix.", "cell": "Number 6 of 6. One cell's values scatter about the glass's.", "atoms_in_the_cell": {"Al": 30, "O": 61, "Zr": 8}, "structure": {"method": "A learned potential's quench, last relaxed in r²SCAN+rVV10 by our DFT code.", "cubic_cell_side_angstrom": 10.289, "positions_angstrom": {"Al": [[3.62, 7.98, 3.75], [9.7, 3.25, 4.04], [0.64, 9.44, 9.22], [1.33, 5.68, 6.5], [8.0, 8.05, 0.3], [2.21, 6.52, 8.99], [3.33, 1.11, 8.08], [0.53, 7.57, 0.82], [6.43, 6.43, 2.83], [3.01, 3.94, 8.0], [5.81, 7.39, 5.74], [8.87, 2.87, 0.6], [9.08, 5.58, 2.09], [4.81, 6.52, 8.98], [1.18, 4.35, 1.14], [3.1, 0.47, 2.75], [10.17, 1.0, 6.62], [9.04, 6.08, 5.46], [8.08, 2.92, 7.98], [0.82, 2.28, 8.9], [3.19, 9.27, 9.9], [6.04, 9.22, 2.72], [0.51, 7.44, 4.04], [7.11, 6.08, 7.91], [7.98, 0.96, 2.91], [0.8, 0.38, 4.17], [3.67, 2.7, 0.5], [0.11, 0.25, 1.24], [6.32, 4.48, 0.47], [8.32, 9.37, 4.9]], "O": [[9.33, 10.16, 3.59], [6.25, 5.75, 9.55], [6.93, 8.77, 6.13], [7.99, 2.58, 3.68], [4.1, 0.24, 6.64], [1.3, 5.93, 0.37], [0.1, 3.52, 10.18], [9.75, 9.92, 8.03], [3.89, 1.48, 1.65], [8.99, 6.5, 0.52], [1.91, 8.48, 4.2], [0.66, 5.93, 4.87], [0.72, 9.91, 5.81], [5.82, 7.7, 3.88], [5.52, 5.29, 1.79], [3.66, 7.63, 9.64], [7.95, 4.24, 1.12], [8.14, 4.65, 8.34], [3.15, 6.51, 2.98], [2.22, 7.14, 7.17], [6.68, 0.4, 1.72], [4.24, 0.38, 9.56], [0.05, 7.0, 2.44], [2.72, 3.41, 3.87], [8.41, 0.43, 6.13], [5.37, 3.01, 0.08], [8.97, 4.28, 5.25], [6.5, 0.65, 8.0], [0.64, 7.6, 9.18], [7.0, 2.81, 6.61], [1.7, 1.64, 7.29], [2.29, 9.67, 8.38], [9.88, 6.19, 7.03], [10.25, 4.18, 2.48], [7.25, 6.01, 6.05], [2.86, 4.01, 1.32], [4.21, 9.32, 2.71], [9.59, 9.02, 0.61], [9.19, 7.81, 4.85], [9.71, 2.37, 7.75], [9.15, 1.49, 1.61], [8.14, 7.39, 8.64], [6.85, 10.22, 4.08], [7.92, 5.71, 3.4], [5.55, 6.96, 7.49], [6.89, 7.88, 1.72], [5.41, 5.15, 4.34], [2.54, 4.33, 6.31], [3.62, 5.29, 8.9], [0.64, 0.85, 9.95], [1.32, 0.5, 2.46], [7.8, 2.23, 9.62], [1.76, 8.99, 0.61], [2.59, 2.64, 9.35], [0.29, 1.98, 4.88], [7.1, 9.38, 9.8], [4.13, 2.64, 7.43], [4.11, 8.03, 5.46], [2.7, 0.67, 4.48], [5.21, 2.36, 4.87], [1.3, 4.96, 8.28]], "Zr": [[3.12, 2.44, 5.5], [6.19, 0.94, 10.09], [9.79, 5.75, 8.96], [2.54, 9.02, 6.31], [3.86, 4.76, 3.05], [6.08, 0.94, 6.03], [6.93, 3.95, 4.91], [7.87, 9.36, 7.87]]}}, "density": {"method": "The volume that VASP's r²SCAN+rVV10 gave after the learned potential's quench.", "known_error": "It was 4% from the measured density (root mean square) in 45 oxide glasses and dense films.", "g_per_cm3": 3.83}, "thermal_conductivity": {"method": "Calculated by the harmonic theory of Allen and Feldman, in r²SCAN+rVV10 without spin, by our plane-wave PAW DFT code. That relaxed the cell's atoms again at its volume, to 0.003 eV/Å, and found its force constants by perturbation theory, at 500 eV and Γ. They were interpolated to 4×4×4 wavevectors, with the long-ranged forces of the Born charges. A mode's diffusivity sums its couplings to the others by the heat flux, and we gave that sum's delta function a Gaussian's standard deviation of 1.5 meV, which is four spacings of the lower half of the modes. The modes have Bose–Einstein statistics, and the structure is frozen at every temperature. Anharmonicity, the long free paths of sound waves, any electrons' heat and a film's interfaces are left out.", "known_error": "It usually reads low, and it failed its check on films. For about 55 bulk oxide glasses at room temperature, it gave a median 0.8 of the measured value, and 0.65 to 1.1 for eight in ten. About a quarter of those were measured as diffusivities, which we multiplied by our own heat capacities. For 19 oxide and nitride films the median was 0.8 too, but that range was 0.5 to 1.6, and it predicted the changes between one laboratory's films no better than assuming none. In–Zn and In–Ga–Zn oxides read 0.45 to 0.75, and no oxide of Hf or Zr could be checked. Other temperatures are nearly unchecked, and the cold values can be much lower still, as Si₃N₄'s was at 100 K.", "at_300_k_w_per_m_k": 1.32, "along_x_y_and_z_at_300_k_w_per_m_k": [1.28, 1.35, 1.35], "by_temperature_w_per_m_k": {"100 K": 0.508, "150 K": 0.801, "200 K": 1.03, "250 K": 1.2, "300 K": 1.32, "400 K": 1.48, "500 K": 1.58, "600 K": 1.63}}, "dielectric_response": {"method": "Perturbation theory in r²SCAN+rVV10 by our DFT code, on a shifted 2×2×2 mesh, with the ions' part from the harmonic modes at Γ. One soft mode can dominate that part in a cell.", "known_error": "These weren't themselves checked against measurements. In 356 oxide cells both constants were a median 2% above those of a method in VASP, whose static constant erred by about 25% against measured oxides. That one was 1.6 to 1.8 times too high for five of nine films with much La or Zr, and only 0.4 to 0.6 of the four highest measured constants, those of Nb₂O₅, SrTa₂O₆, LaLuO₃ and a bismuth borate.", "electronic_dielectric_constant": 3.29, "static_dielectric_constant": 12.1, "mean_born_charges_e": {"Al": 2.88, "O": -2.03, "Zr": 4.65}}, "run_times": ["r²SCAN+rVV10 relaxation, perturbation theory with a field and Allen–Feldman sums in our DFT code (99 atoms): 350 s on 16 vCPUs (AMD EPYC)."]}